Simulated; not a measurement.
{"formula": "MgMn2SnO6", "space_group": "R3", "property": "a calculation that gave no result", "of": {"calculation": "a switching path"}, "method": {"name": "a switching path, for the crystal as relaxed in r²SCAN+U (U = 1.7 eV on Mn)", "program": "The DFT code for the ground state"}, "notes": ["The remaining notes are on the crystal's structure and ground state.", "In our tests on oxides, the gap in r²SCAN with a U missed measured ones by 0.5 eV on average, and was about as often too wide as too narrow.", "r²SCAN+U can choose the wrong magnetic order, or give one to a crystal that really has none."], "structure": {"cell": {"a": 5.167, "c": 14.057}, "sites": [["Mg", "3a", 0, 0, 0], ["Mn", "3a", 0, 0, 0.2036], ["Mn", "3a", 0, 0, 0.7166], ["Sn", "3a", 0, 0, 0.5102], ["O", "9b", 0.0053, 0.2922, 0.1134], ["O", "9b", 0.0338, 0.6954, 0.2724]], "relaxed_in": "r²SCAN+U (U = 1.7 eV on Mn)", "starting_structure": "a calculated one from the Alexandria database"}, "ground_state": {"method": "r²SCAN+U", "program": "dft", "energy_above_hull_meV_per_atom": 53, "magnetic_order": "ferromagnetic"}, "notes_on_the_results": {"notes": ["The polarisation would be the change from a reference, a non-polar structure halfway to the reversed crystal, and each one that DFT was given couldn't be relaxed, or changed too far as it relaxed. The search found only far references, which take a large shear, or a shift of over 1.2 Å for some atom or 0.56 Å as a root mean square. A real crystal may well not switch by so long a route. Of three far references that were found, DFT was given only the nearest two."]}, "run_times": {"this_calculation": ["The learned potential PET-OMat, screening of polarisation-switching paths (10 atoms, 3 paths): 23 s on 4 vCPUs (AMD EPYC).", "r²SCAN+U relaxation, 4 runs (10 atoms, spin-polarised): from 13 s (180 k-points, 2 steps) to 77 s (210 k-points, 24 steps) on 16 vCPUs (AMD EPYC), summing to 2.7 min.", "r²SCAN+U single point, 2 runs (10 atoms, spin-polarised): 19 s (396 k-points) and 20 s (360 k-points) on 16 vCPUs (AMD EPYC).", "Together these used 56 vCPU-minutes."]}}